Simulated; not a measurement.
{"formula": "YAlF6", "space_group": "Fm-3m", "property": "point defect", "of": {"defect": "Al on Y's site"}, "method": {"name": "r²SCAN supercell at one k-point, searched from several starting structures in PBEsol, corrected for its size, and set against HSE06's band edges", "program": "VASP 6.6.1, with our DFT code for the band edges and the permittivity, and pydefect 0.10.1 for the correction", "known_error": "This sort of defect wasn't checked systematically, but donors' levels deeper than 0.1 eV were 0.4 eV from measured ones on average, and anion vacancies' 0.6 eV, and localised holes were up to 0.8 eV too deep; formation energies were 0.5 eV off for Schottky and Frenkel pairs, nearly all in halides, and a like calculation of neutral oxygen vacancies was 0.8 eV off."}, "notes": ["An electron that might trap itself beside it wasn't sought. Only the nearest neighbours are listed, so longer bonds may be left out. HSE06 often makes so wide a gap too narrow, by a few tenths of an eV or, in the widest, by over 2 eV, so levels may lie further from one edge or both than is given, and one just inside the true gap may be missed. The edges' error also passes into the formation energies of charged states, and of those with a shallow or localised carrier.", "The remaining notes are on the crystal's structure and ground state.", "The gap of a halide in r²SCAN is typically 25 to 35% too narrow, by our tests."], "caution": "Some of these results are doubtful; see the notes after them.", "structure": {"cell": {"a": 7.949}, "sites": [["Y", "4a", 0, 0, 0], ["Al", "4b", 0.5, 0.5, 0.5], ["F", "24e", 0.273, 0, 0]], "relaxed_in": "r²SCAN", "starting_structure": "a calculated one from the Alexandria database"}, "values": {"host_band_gap_eV": 9.56, "stable_charges": [1, 0], "further_charges_may_be_stable": true, "transition_levels": [{"charges": "+1/0", "above_valence_band_eV": 2.76, "below_conduction_band_eV": 6.8, "kind": "hole localised at the defect"}], "formation_energy_with_fermi_level_at_valence_band_top_eV": {"+1": -1.47, "0": 1.28}, "formation_energy_with_fermi_level_in_mid_gap_eV": 1.28, "growth_for_these_energies": {"favours_the_defect": "most", "chemical_potentials_from_elements_at_0_K_eV": {"Al": -12.21, "Y": -14.67}, "in_equilibrium_with": ["the phases into which the crystal would decompose, in its place", "solid AlF₃ from the Materials Project", "solid YF₃ from the Materials Project"]}, "unpaired_electrons": {"+1": 1, "0": 0}, "capture_of_a_carrier": {"charge_before": 1, "captures": "electron", "zero_phonon_line_eV": 6.8, "relaxation_energy_eV": 3.16, "mean_phonon_energy_meV": 53, "huang_rhys_factor": 59.8, "classical_barrier_to_nonradiative_capture_eV": 1.05, "emission_peak_if_radiative_eV": 3.64, "emission_width_at_300_K_eV": 1.1}}, "ground_state": {"method": "r²SCAN", "program": "our DFT code", "energy_above_hull_meV_per_atom": 43, "magnetic_order": "none"}, "notes_on_the_results": {"notes": ["Charges from +2 to −2 were calculated, in a supercell of 48 atoms whose images lie 9.7 Å apart. There, at one mean-value k-point, away from Γ, VASP relaxed 17 defect structures with PBEsol, and then, with r²SCAN, the best at each charge that the defect held. A relaxation stops, often at its first step in the second functional, once it is predicted to gain under 4 meV more in the first or 8 meV in the second, and that gain is counted. One that runs out of steps may have up to 50 meV left. The size correction (after Kumagai and Oba) uses a static permittivity of 5.1.", "Aligned by the mean electrostatic potential, HSE06's valence-band top lies 1.11 eV below r²SCAN's, and its conduction-band bottom 0.27 eV above r²SCAN's, whose gap is 8.18 eV with the supercell's settings. Unless it is said below, a deep level stays put while those edges move, so its depth changes by that edge's shift.", "At the level (+1/0) the hole is localised on a pair of F that were 2.66 Å apart. Its energy is taken from the orbital that it empties, in the distorted cell with that orbital filled, since r²SCAN would spread it out, and moves with the valence-band top from r²SCAN to HSE06.", "At a charge of 0, it has 6 F at 1.88 Å, where Y had 6 F at 2.17 Å. At a charge of −1, with one unpaired electron and 80% of the atoms' spin on four Y, it has 6 F at 1.85 to 1.89 Å, where Y had 6 F at 2.17 Å. At a charge of +1 the defect has the localised hole. It is shared by two F, which close from 2.66 to 2.02 Å and hold 49% of its orbital each.", "These energies put the crystal 43 meV per atom above its competing phases of other formulas, so it is taken as level with them, which narrows the chemical potentials' range or fixes them.", "At a charge of +1 the defect can capture an electron from the conduction-band bottom, which frees 6.80 eV. The atoms then move, by 5.1 amu^½ Å in mass-weighted distance, and give 3.16 eV to phonons, so the emission peaks at 3.64 eV. Of that relaxation, 0.72 eV is the correction for the cell's size, mostly for the ions' polarisation beyond it. The motion and its forces are only those within the cell. By the forces that set off that motion, the phonons' mean energy is 53 meV, and so the Huang–Rhys factor is 60. That makes the band 0.96 eV wide at half its height in the cold, and 1.10 eV at 300 K. The two states' parabolas cross 1.1 eV up, which is the classical barrier to capture without light. Any error in HSE06's gap passes into these energies. Stiff modes rule the phonons' mean energy, so the Huang–Rhys factor is a lower bound. The electron is taken from its band's edge, though by this method it first traps itself in this crystal, by 0.46 eV, which would lower the zero-phonon line by as much. In our tests in GaN, this method's emission peaks were 0.15 to 0.9 eV too low.", "At a charge of −1, but for the move of the conduction-band bottom to HSE06's, electrons are bound hardly more deeply than in the perfect crystal, if at all, and may lie on the host. So that charge isn't counted. By this method a hole also traps itself in the perfect crystal, by 1.68 eV, so no more than the rest of its depth binds it to the defect. Whether a charge more negative than 0 is stable isn't known, since that turns on an energy that this method can't give.", "These numbers aren't settled, and are only for information. With the Fermi level at the valence-band top, the formation energy came out at 10.67 eV at a charge of −1 and 21.73 eV at −2. Counted from the valence-band top, the runs put the level (0/−1) at 9.39 eV.", "With the Fermi level at the valence-band top, the formation energy is −0.16 eV at a charge of +2. By these runs that charge is never stable, and in a larger cell the defect may not keep it.", "F₂ is taken as no richer than at 1000 K and 1 bar, and all else is at 0 K. With the Fermi level less than 1.47 eV above the valence-band top its energy is below zero, so it would form until it had pushed the Fermi level back."]}, "run_times": {"this_property": ["Our DFT code, r²SCAN single point (8 atoms, 4×4×4 k-mesh): 6 s on 4 vCPUs (Intel Xeon).", "Our DFT code, HSE06 single point (8 atoms, 4×4×4 k-mesh): 13 s on 16 vCPUs (Intel Xeon).", "Our DFT code, r²SCAN single point with band energies (8 atoms, 5×5×5 k-mesh, bands at 4 k-points): 6 s on 4 vCPUs (Intel Xeon).", "Our DFT code, r²SCAN DFPT Γ-point phonons, permittivity and Born charges with their ground state (8 atoms, 4×4×4 k-mesh, further k-points of its own for the field's response): 30 s on 4 vCPUs (Intel Xeon).", "pydefect, finite-size charge corrections, 21 runs: 2 to 3 s each on 4 vCPUs (AMD EPYC), summing to 45 s.", "Its runs, timed or not, include those on the perfect crystal, and any on an element, but not those behind its hull of competing phases."]}}